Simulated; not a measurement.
{"formula": "Ba3ZnNb2O9", "space_group": "P-3m1", "property": "point defect", "of": {"defect": "Li on Zn's site"}, "method": {"name": "HSE06 supercell at one k-point, with the atoms held where r²SCAN left them after a search in PBEsol, and corrected for its size", "program": "VASP 6.6.1, with our DFT code for the band gap and the permittivities, and pydefect 0.10.1 for the correction"}, "notes": ["Charges from +3 to −1 were calculated, in a supercell of 90 atoms whose images lie 10.0 Å apart. There, at one mean-value k-point, away from Γ, VASP relaxed 15 defect structures with PBEsol, and then, with r²SCAN, the best at each charge that the defect held. A relaxation stops, often at its first step in the second functional, once it is predicted to gain under 4 meV more in the first or 8 meV in the second, and that gain is counted. One that runs out of steps may have up to 50 meV left. The size correction (after Kumagai and Oba) uses a static permittivity of 36 to 60 by axis.", "Only the nearest neighbours are listed, so longer bonds may be left out.", "In such a compound of Nb, HSE06's gap may be too wide as well as too narrow, and the levels' depths err with it.", "The remaining notes are on the crystal's structure and ground state.", "In a wide-gap oxide of Ti, V, Nb, Ta, Mo or W, the gap in r²SCAN is typically 0 to 15% below the measured edge of absorption, by our tests."], "caution": "Some of these results are doubtful; see the notes after them.", "structure": {"cell": {"a": 5.789, "c": 7.11}, "sites": [["Ba", "1a", 0, 0, 0], ["Ba", "2d", "1/3", "2/3", 0.3352], ["Zn", "1b", 0, 0, 0.5], ["Nb", "2d", "1/3", "2/3", 0.8227], ["O", "3e", 0.5, 0, 0], ["O", "6i", 0.1722, 0.8278, 0.6757]], "relaxed_in": "r²SCAN", "starting_structure": "a calculated one from the Materials Project"}, "values": {"host_band_gap_eV": 4.35, "stable_charges": null, "transition_levels": [{"charges": "+2/-1", "above_valence_band_eV": null, "below_conduction_band_eV": null}]}, "ground_state": {"method": "r²SCAN", "program": "our DFT code", "energy_above_hull_meV_per_atom": 0, "magnetic_order": "none"}, "notes_on_the_results": {"notes": ["VASP then ran HSE06 on four of the defect's structures and on the perfect cell, with the atoms held. Those are the states that were stable in r²SCAN or might become so, and the hybrid hasn't tested any other charge. The valence-band top is the perfect cell's highest level, moved by r²SCAN's step from its k-point to the true top, and the gap of 4.4 eV is HSE06's by our DFT code.", "The study in r²SCAN has these doubts. The closed shell at a charge of +1 came out unstable beside a stable open one, from whose structure it wasn't started. So a lower form or spin of it may have been missed, and its energy and levels aren't settled. The hybrid ran only on its structures, so a level beside a charge of +1 isn't settled here either.", "As the Fermi level rises through the gap, the defect's charge seems to go from +2 to −1. (+2/−1) isn't settled, and came out 0.92 eV above the valence-band top and 3.44 eV below the conduction-band bottom. It takes more than one electron at once (negative U), and there the charge +1 lies 0.59 eV higher and 0 lies 0.41 eV higher.", "Counting from the valence-band top, the study from r²SCAN's energies, in the same gap, has (+2/−1) at 0.82 eV. Not all of that study's levels are settled.", "At a charge of −1, it has 6 O at 2.10 to 2.20 Å, where Zn had 6 O at 2.13 Å. At a charge of +2, with one unpaired electron and 89% of the atoms' spin on two O, it has 6 O at 1.88 to 2.25 Å, where Zn had 6 O at 2.13 Å, and lies 0.4 Å off the site, and one O atom has moved 1.5 Å off its site, and two O have formed a bond of 1.36 Å.", "At a charge of +2, HSE06 leaves a force of 2.0 eV/Å, net of any in the perfect cell, on an atom, so that state might gain up to some tenths of an eV by relaxing."], "on_the_method": {"known_error": "Only two deep acceptors' levels were checked, which were 0.06 and 0.13 eV deeper than measured."}}, "run_times": {"this_property": ["Our DFT code, r²SCAN single point (15 atoms, 4×4×4 k-mesh): 7 s on 4 vCPUs (AMD EPYC).", "Our DFT code, HSE06 single point with band energies (15 atoms, 36 k-points, bands at 2 k-points): 39 s on 16 vCPUs (AMD EPYC).", "Our DFT code, r²SCAN single point with band energies (15 atoms, 100 k-points, bands at 4 k-points): 12 s on 4 vCPUs (AMD EPYC).", "Our DFT code, r²SCAN DFPT Γ-point phonons, permittivity and Born charges with their ground state (15 atoms, 4×4×4 k-mesh, further k-points of its own for the field's response): 24 s on 16 vCPUs (AMD EPYC).", "pydefect, finite-size charge corrections, 23 runs: 2 to 5 s each on 4 vCPUs, summing to 61 s.", "Its runs, timed or not, include those on the perfect crystal, and the semilocal search for the defect's structures."]}}